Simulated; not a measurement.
{"formula": "KPuVCl6", "space_group": "P-31c", "property": "magnetic ground state among collinear orders", "method": {"name": "r²SCAN+U (U = 1 eV on Pu and 1 eV on V)", "program": "dft", "known_error": "On oxides and halides with a U in our tests, it told rightly whether a magnet has a net moment or is an antiferromagnet in 158 of 184, missed measured ordered moments by 0.3 μB on average, and gave an order to 10 of 11 that really have none."}, "notes": ["The moments are spins alone, and a site's is that within a sphere whose radius is about 0.4 of its atom's shortest bond.", "The values with spin–orbit coupling rest on a further run, with no atom moved and the spins started along c. All the others leave it out. A small change in an actinide's spin doesn't show that the coupling matters little.", "The moments on plutonium are the spins alone, without the orbital moment, which opposes the spin and is usually as large or larger. The real moments on plutonium, and their order, may be quite different, or they may vanish. With five 5f electrons plutonium's real moment is about 1 μB at most, and with six it is zero, so a larger spin here doesn't mean a larger real moment.", "In our tests on five chlorides and bromides, the gap in r²SCAN with a U was up to 1.5 eV too narrow."], "caution": "Some of these results are doubtful; see the notes after them.", "structure": {"cell": {"a": 6.816, "c": 13.575}, "sites": [["K", "2b", 0, 0, 0], ["Pu", "2c", "1/3", "2/3", 0.25], ["V", "2d", "2/3", "1/3", 0.25], ["Cl", "12i", 0.0255, 0.3756, 0.6421]], "relaxed_in": "r²SCAN+U (U = 1 eV on Pu and 1 eV on V)", "starting_structure": "a calculated one from the Alexandria database"}, "values": {"magnetic_order": "antiferromagnetic", "kind_of_order_is_decided_in_this_method": true, "net_moment_μB_per_formula_unit": 0.0, "site_moments_μB": {"Pu": [4.72, -4.72], "V": [2.51, -2.51]}, "with_spin_orbit": {"sizes_of_spin_moments_μB": {"Pu": 4.56, "V": 2.51}}, "without_it_on_the_same_k_points": {"sizes_of_spin_moments_μB": {"Pu": 4.72, "V": 2.51}}, "list_of_orders": [{"order": "the ground state's order (spins opposed in none of the Pu–V pairs at 3.92 Å, all at 3.94 Å and half at 6.79 Å)", "energy_meV_per_magnetic_atom": -2.1}, {"order": "spins opposed in none of the Pu–V pairs at 3.92 Å, all at 3.94 Å and none at 6.79 Å", "energy_meV_per_magnetic_atom": -2.1}, {"order": "spins opposed in none of the Pu–V pairs at 3.92 Å, all at 3.94 Å and all at 6.79 Å", "energy_meV_per_magnetic_atom": -2.1}, {"order": "spins opposed in none of the Pu–V pairs at 3.92 Å, half at 3.94 Å and none at 6.79 Å", "energy_meV_per_magnetic_atom": -1.4}, {"order": "spins opposed in all of the Pu–V pairs at 3.92 Å, all at 3.94 Å and none at 6.79 Å", "energy_meV_per_magnetic_atom": 0.0}, {"order": "parallel spins", "energy_meV_per_magnetic_atom": 0}, {"order": "Pu opposed to V (spins opposed in all of the Pu–V pairs at 3.92 Å, all at 3.94 Å and all at 6.79 Å)", "energy_meV_per_magnetic_atom": 0.3}]}, "ground_state": {"method": "r²SCAN+U", "program": "dft", "energy_above_hull_meV_per_atom": 29}, "notes_on_the_results": {"notes": ["By their coarse meshes of k-points, the list's energies can be several meV off.", "Spins are opposed in 2/3 of the Pu–V pairs at 3.93 Å.", "This is the lowest state found from 19 collinear starts. The list's distances and energies, per Pu or V atom, are from rougher runs with fewer k-points, on the structure relaxed from parallel spins. With the full k-points, and relaxed only where that promised a gain, this state lies 2.1 meV per Pu or V atom below parallel spins. Relaxing this order promised next to no gain, so its structure is the one to which the parallel start relaxed. The list leaves out further states, from −1.4 up.", "An order of the f orbitals shifts atoms by up to 0.02 Å, which is averaged out in the structure that is given. Before that averaging, Pu has 6 Cl (4 at 2.73 and 2 at 2.76 Å).", "The electrons with a U may settle in several states, and this is the lowest that a search found in this cell. The orbitals with a U have less symmetry than the starting structure, and the atoms were free to follow. A run that starts from free atoms' orbitals, with high parallel spins, ends instead in another insulating state. That lies 13 meV per atom above the lowest state that a search of the orbitals finds, with both on a starting guess that a learned potential had relaxed and DFT hadn't.", "The ground state's band edges weren't searched for again with spin–orbit coupling, so its gap with that may be too wide."]}}